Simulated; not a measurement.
{"formula": "Sc2Co2Sn2C", "space_group": "C2/m", "property": "relaxed structure and formation energy", "method": {"name": "r²SCAN", "program": "dft", "known_error": "On magnetic metals in our tests, it missed measured formation enthalpies by 0.08 eV per atom and volumes by 2% on average. Its competing phases and elements may have used any of our builds. Put on one zero, their energies agreed within 0.13 meV per atom in nine of ten, but about one magnetic run in fifty ended in another state."}, "notes": ["A learned potential took the relaxation's first steps, and DFT finished it. No distortion of lower symmetry was looked for, except any that an order of spins or orbitals brings, so the crystal may be unstable against one.", "The values with spin–orbit coupling rest on a further run, with no atom moved and the spins started along c. All the others leave it out.", "The hull is built from a list of measured and predicted phases of these elements, in the same method. Most of those were relaxed by a learned potential and then loosely by DFT, which in a few left the potential's cell as it was.", "In our tests the cohesive energies of 22 transition metals missed by 0.4 eV per atom on average, and a compound carries its elements' errors in proportion.", "The states at the Fermi level are averaged over about 0.1 eV.", "Our list of phases has no other structure of this formula, so none was compared.", "r²SCAN puts the magnetic metals Cr, Fe and Co too low in energy beside many of their compounds, so one that has been made can seem unstable, most of all where that element is among its competing phases. In our tests, the formation energies of CoSb, Co₂P, Zr₂Co, HfCo₂, FeGe, FeSi and Cr₃Si lay about 0.1 to 0.2 eV per atom above measured ones, but those of Pt's alloys with Cr or Fe (CrPt₃, FePt, FePt₃ and Fe₃Pt) lay about as far below. r²SCAN puts grey tin, the reference for Sn, about 0.1 eV per atom too far below white tin, the metal (against the real difference in Mehl et al., arXiv:2010.07168). So a metal's formation energy can be about 0.1 eV too high for each Sn atom, as our fit to measured intermetallics also finds, with a wide scatter. That changes its energy above the hull only where elemental Sn is a competing phase.", "r²SCAN can give a metal moments that are too large, or that the real one lacks, and can choose the wrong order."], "structure": {"cell": {"a": 10.921, "b": 3.561, "c": 7.174, "beta": 123.3}, "sites": [["Sc", "4i", 0.4588, 0, 0.7553], ["Co", "4i", 0.1773, 0, 0.0448], ["Sn", "4i", 0.1609, 0, 0.6696], ["C", "2a", 0, 0, 0]], "relaxed_in": "r²SCAN", "before_relaxation": {"source": "a calculated one from the Alexandria database", "space_group": "C2/m", "cell": {"a": 11.006, "b": 3.538, "c": 7.184, "beta": 122.34}, "sites": [["Sc", "4i", 0.4608, 0, 0.7586], ["Co", "4i", 0.1763, 0, 0.0441], ["Sn", "4i", 0.1627, 0, 0.6677], ["C", "2a", 0, 0, 0]]}}, "values": {"formation_energy_eV_per_atom": -0.345, "energy_above_hull_meV_per_atom": 105, "cohesive_energy_eV_per_atom": 4.87, "band_gap_eV": 0.0, "states_at_fermi_level_per_eV_per_atom": 0.62, "unenhanced_sommerfeld_coefficient_mJ_per_K2_per_mol_of_atoms": 1.46, "density_g_per_cm3": 6.51, "volume_Å3_per_atom": 16.65, "magnetic_order": "antiferromagnetic", "kind_of_order_is_decided_in_this_method": true, "net_moment_μB_per_formula_unit": 0.0, "formation_energy_with_spin_orbit_eV_per_atom": -0.345, "band_gap_with_spin_orbit_eV": 0.0, "states_at_fermi_level_with_spin_orbit_per_eV_per_atom": 0.62, "dimensions_of_bonding": 3, "is_polar": false, "nearest_neighbours_Å": {"Co–C": 1.78, "Sc–C": 2.36, "Co–Sn": 2.55}, "neighbours": {"Sc": "2 C at 2.36 Å (98° apart), 5 Co (2 at 2.78, 2 at 3.13 and 1 at 3.41 Å), 5 Sn (1 at 2.96, 2 at 3.13 and 2 at 3.15 Å) and 3 Sc (1 at 3.11 and 2 at 3.56 Å)", "Co": "1 C at 1.78 Å, 3 Sn (2 at 2.55 and 1 at 2.60 Å), 2 Co at 2.69 Å and 4 Sc (2 at 2.78 and 2 at 3.13 Å)", "Sn": "3 Co (2 at 2.55 and 1 at 2.60 Å), 5 Sc (1 at 2.96, 2 at 3.13 and 2 at 3.15 Å) and 1 Sn at 2.98 Å", "C": "2 Co at 1.78 Å (180° apart) and 4 Sc at 2.36 Å [CCo₂Sc₄ octahedron, angles 82 to 98°]"}, "lowest_mixture_of_other_formulas": [{"formula": "Sc2SnC", "space_group": "P6_3/mmc", "share_of_atoms": 0.571, "formation_energy_eV_per_atom": -0.786, "structure_is_from": "OQMD"}, {"formula": "Co", "share_of_atoms": 0.286}, {"formula": "Sn", "share_of_atoms": 0.143}], "energy_above_that_mixture_meV_per_atom": 105}, "notes_on_the_results": {"notes": ["The formation energy is relative to hcp Sc (ferromagnetic in r²SCAN, unlike the real metal; the moments lower that metal by about 40 meV per Sc atom), ferromagnetic fcc Co (lower in r²SCAN than its usual form), grey Sn and graphite."]}, "run_times": {"relaxation_and_ground_state": ["The learned potential PET-OMat, first guess at the structure, which DFT may not use (7 atoms): 8 s on 4 vCPUs (Intel Xeon).", "r²SCAN single point, 10 runs (7 atoms): from 8 s (300 k-points, light settings) to 39 s (288 k-points, spin-polarised, light settings) on 4 vCPUs (AMD EPYC), summing to 2.6 min.", "r²SCAN single point, 13 runs: from 8 s to 30 s (both of those: 14 atoms, 150 k-points, spin-polarised, light settings) on 16 vCPUs, summing to 3.8 min.", "r²SCAN relaxation, 3 runs: from 11 s (7 atoms, 320 k-points, 7 steps) to 28 s (14 atoms, 180 k-points, spin-polarised, 5 steps) on 16 vCPUs (AMD EPYC), summing to 51 s.", "r²SCAN single point with band energies (14 atoms, 480 k-points, bands at 277 k-points, spin-polarised): 37 s on 16 vCPUs (AMD EPYC).", "r²SCAN single point with density of states (14 atoms, 96 k-points, 768-point k-mesh for the density of states, spin-polarised): 22 s on 16 vCPUs (AMD EPYC).", "r²SCAN+SOC single point with density of states (14 atoms, 96 k-points, 768-point k-mesh for the density of states): 87 s on 16 vCPUs (AMD EPYC).", "Together these used 2.1 vCPU-hours."]}}